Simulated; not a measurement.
{"material": "amorphous Sn₀.₆Sr₀.₄O₁.₆ on 4H-SiC", "family": "amorphous insulators on GaN and silicon carbide", "design": {"channel": "4H-SiC", "host": "Sn", "guest": "Sr", "share": 0.4, "nitrogen": 0}, "what": "one cell of amorphous Sn₀.₆Sr₀.₄O₁.₆", "formula": "Sn24Sr16O64", "method": "Quenched from the melt with the learned potential PET-MAD, which also gave the vibrations, and relaxed with its cell in r²SCAN (our DFT code). The gap with vibrations is from one snapshot, so its difference from the gap at rest is noisy. A gap is at Γ. It passes over one filled level for every 20 anions, and up to as many empty ones that are spread over fewer than ten atoms. The optical permittivity is from r²SCAN in VASP.", "check_against_measurements": {"summary": "Barriers for holes were compared with 18 photoemission values from three groups, mostly of simple oxides on GaN. A change of insulator within one group's values was 0.63 eV off, against 1.03 eV for predicting no change, but among the metal oxides alone it was hardly better than predicting no change. Barriers for electrons failed the same check (1.6 eV off, no better than no change), and oxynitrides, the interface's own dipole and the other properties are unchecked.", "properties": {"barrier for holes": {"bar": "missed, with an error in a change of 0.63 eV, where 0.5 was allowed and predicting no change gives 1.03", "least_change_taken_as_resolved": "0.65 eV"}}, "failed": {"barrier for electrons": "an error in a change of 1.63 eV, against a bar of 0.50 and 1.60 for predicting no change"}}, "known_limit": "Against 12 measured cases on GaN and SiC, ten of this method's conduction edges were within about 0.8 eV, as often high as low. MgO's was about 3 eV too low, and that of an oxide of Al and Ti 1.5 eV too high. So a change in the barrier for electrons between insulators was no better than predicting none.", "caveats": ["By our own rule, a cell is partly crystallised if its cations' strongest Bragg peak is over half a perfect crystal's. Glassy ones have 0.15 to 0.4 of it, and some lie between.", "The hybrid's gaps of these glasses can miss those of real films by about 2 eV either way. Silica's is 9.9 eV against a measured 8.9 (Afanas'ev and Stesmans, 2000), and MgO's barriers on GaN are 2.3 eV for holes and 0.1 for electrons, against a measured 1.2 and 2.8 (Supardan and colleagues, 2019)."], "quench_ps": 13.8, "partly_crystallised": false, "density_g_cm3": 5.166, "optical_permittivity_zz": 3.412, "gap_ev": {"r2scan": 2.169, "hse06": 3.171, "dielectric_dependent_pbe0": 4.299, "dielectric_dependent_pbe0_with_vibrations": 4.158}, "cations": {"Sn": {"anions_around": 5.292, "median_bond_angstrom": 2.042}, "Sr": {"anions_around": 6.188, "median_bond_angstrom": 2.549}}, "largest_force_left_ev_angstrom": 0.026, "structure_from_learned_potential": {"lattice_angstrom": [[11.891, 0.0, 0.0], [0.0, 11.891, 0.0], [0.0, 0.0, 11.891]], "sites_fractional": [["Sn", 0.9191, 0.5604, 0.1421], ["Sn", 0.0337, 0.4701, 0.6025], ["O", 0.5665, 0.0829, 0.4045], ["Sr", 0.9199, 0.8298, 0.8436], ["O", 0.1923, 0.4305, 0.5882], ["O", 0.9632, 0.5978, 0.9721], ["O", 0.4866, 0.4281, 0.7028], ["Sr", 0.0114, 0.2329, 0.9879], ["O", 0.9797, 0.6097, 0.5349], ["Sr", 0.5865, 0.636, 0.1048], ["Sn", 0.2218, 0.0023, 0.0715], ["O", 0.7486, 0.1907, 0.5355], ["Sr", 0.2304, 0.9159, 0.3728], ["Sr", 0.2592, 0.6697, 0.1773], ["Sn", 0.7258, 0.9997, 0.1135], ["Sn", 0.1807, 0.0205, 0.7883], ["O", 0.89, 0.1649, 0.8206], ["O", 0.6534, 0.4769, 0.2563], ["O", 0.7208, 0.9979, 0.7385], ["O", 0.1137, 0.8707, 0.7634], ["O", 0.7779, 0.9418, 0.959], ["Sn", 0.7796, 0.1209, 0.3786], ["Sn", 0.4635, 0.1465, 0.0086], ["O", 0.6305, 0.4695, 0.9421], ["Sr", 0.4752, 0.6032, 0.5914], ["O", 0.5217, 0.3165, 0.3671], ["O", 0.2092, 0.8391, 0.0605], ["Sr", 0.5882, 0.8632, 0.377], ["Sr", 0.293, 0.3112, 0.7257], ["O", 0.3752, 0.1284, 0.3153], ["O", 0.9339, 0.1841, 0.3637], ["O", 0.7061, 0.2076, 0.2591], ["O", 0.5237, 0.158, 0.6206], ["O", 0.0366, 0.5551, 0.7503], ["Sn", 0.0062, 0.3175, 0.2954], ["O", 0.5535, 0.0498, 0.149], ["Sn", 0.3864, 0.8876, 0.6381], ["Sr", 0.8974, 0.8616, 0.3995], ["O", 0.9316, 0.8084, 0.6386], ["O", 0.3835, 0.9903, 0.0138], ["O", 0.7407, 0.7451, 0.442], ["O", 0.4434, 0.7554, 0.7279], ["Sr", 0.2997, 0.7648, 0.8864], ["Sn", 0.0414, 0.6022, 0.3732], ["O", 0.6666, 0.5335, 0.5171], ["O", 0.9575, 0.3286, 0.6448], ["O", 0.08, 0.7645, 0.4079], ["Sn", 0.7915, 0.5432, 0.8985], ["O", 0.3904, 0.8482, 0.2513], ["O", 0.4057, 0.4906, 0.4478], ["O", 0.8775, 0.3898, 0.9214], ["O", 0.9118, 0.3939, 0.1754], ["O", 0.163, 0.1579, 0.7091], ["Sn", 0.7048, 0.5993, 0.3686], ["O", 0.5161, 0.2689, 0.1161], ["Sn", 0.2614, 0.4011, 0.4308], ["Sn", 0.6549, 0.0514, 0.5937], ["O", 0.8062, 0.9915, 0.2581], ["O", 0.0715, 0.9687, 0.5068], ["O", 0.1075, 0.2797, 0.1646], ["Sn", 0.8462, 0.32, 0.7686], ["O", 0.7604, 0.6948, 0.8337], ["O", 0.3324, 0.2725, 0.5268], ["Sn", 0.4212, 0.1403, 0.486], ["O", 0.1999, 0.5471, 0.3675], ["O", 0.3008, 0.1753, 0.0788], ["O", 0.1503, 0.3633, 0.9034], ["O", 0.772, 0.5701, 0.0675], ["O", 0.2295, 0.5865, 0.9686], ["Sn", 0.095, 0.5181, 0.9005], ["Sr", 0.5995, 0.8499, 0.8386], ["Sn", 0.4749, 0.8872, 0.1167], ["Sr", 0.6132, 0.3437, 0.5469], ["O", 0.9976, 0.4344, 0.4151], ["O", 0.2557, 0.7934, 0.5748], ["O", 0.0648, 0.61, 0.1999], ["O", 0.3168, 0.3594, 0.2672], ["O", 0.7562, 0.9814, 0.4757], ["O", 0.3372, 0.9642, 0.7816], ["O", 0.3357, 0.0036, 0.5238], ["O", 0.5768, 0.0641, 0.9159], ["O", 0.7705, 0.47, 0.7393], ["Sn", 0.7406, 0.0967, 0.8751], ["Sn", 0.5382, 0.185, 0.2646], ["Sn", 0.483, 0.4739, 0.2999], ["Sr", 0.0452, 0.1612, 0.5434], ["O", 0.6393, 0.8504, 0.1513], ["O", 0.17, 0.0484, 0.223], ["O", 0.6854, 0.2551, 0.7962], ["O", 0.1258, 0.0555, 0.9437], ["O", 0.1508, 0.2628, 0.3858], ["O", 0.7716, 0.1504, 0.037], ["Sn", 0.0878, 0.8237, 0.5877], ["Sn", 0.2409, 0.2061, 0.2436], ["O", 0.8683, 0.6159, 0.2994], ["O", 0.4335, 0.2803, 0.8975], ["Sn", 0.5633, 0.367, 0.832], ["Sr", 0.7212, 0.3455, 0.1081], ["Sr", 0.3132, 0.3929, 0.0528], ["Sr", 0.7991, 0.6558, 0.6244], ["O", 0.4749, 0.7713, 0.9959], ["O", 0.5457, 0.6509, 0.3297], ["O", 0.4193, 0.5338, 0.1573], ["O", 0.5493, 0.9099, 0.5881]]}, "structure_after_r2scan": {"lattice_angstrom": [[12.076, -0.246, 0.182], [-0.246, 11.97, -0.023], [0.182, -0.023, 11.738]], "sites_fractional": [["Sn", 0.9249, 0.5563, 0.151], ["Sn", 0.0477, 0.4711, 0.6117], ["O", 0.5506, 0.0805, 0.405], ["Sr", 0.884, 0.8706, 0.8064], ["O", 0.1983, 0.4215, 0.5937], ["O", 0.9798, 0.5816, 0.9828], ["O", 0.4984, 0.4317, 0.7046], ["Sr", 0.0146, 0.2242, 0.9861], ["O", 0.0091, 0.6178, 0.5512], ["Sr", 0.5981, 0.6407, 0.0845], ["Sn", 0.2221, 0.9996, 0.072], ["O", 0.7377, 0.1913, 0.5284], ["Sr", 0.2262, 0.916, 0.3653], ["Sr", 0.2691, 0.6635, 0.1888], ["Sn", 0.7184, 0.0055, 0.1135], ["Sn", 0.1754, 0.0109, 0.7858], ["O", 0.884, 0.161, 0.8172], ["O", 0.6543, 0.4943, 0.2454], ["O", 0.712, 0.005, 0.7289], ["O", 0.0886, 0.8735, 0.7524], ["O", 0.7481, 0.9484, 0.9517], ["Sn", 0.7807, 0.1227, 0.3729], ["Sn", 0.4594, 0.151, 0.0083], ["O", 0.6454, 0.4741, 0.9399], ["Sr", 0.4915, 0.6035, 0.5853], ["O", 0.5278, 0.3242, 0.358], ["O", 0.2164, 0.8364, 0.0767], ["Sr", 0.582, 0.8554, 0.3795], ["Sr", 0.2985, 0.3086, 0.7302], ["O", 0.3679, 0.1323, 0.3142], ["O", 0.9334, 0.1878, 0.3715], ["O", 0.7014, 0.2025, 0.2576], ["O", 0.5128, 0.1555, 0.6223], ["O", 0.0612, 0.5493, 0.7615], ["Sn", 0.0086, 0.3217, 0.3018], ["O", 0.5498, 0.0513, 0.1449], ["Sn", 0.3693, 0.8739, 0.6321], ["Sr", 0.894, 0.8682, 0.3967], ["O", 0.916, 0.8168, 0.61], ["O", 0.3836, 0.9909, 0.0168], ["O", 0.7372, 0.7474, 0.4421], ["O", 0.4259, 0.7472, 0.722], ["Sr", 0.2942, 0.7568, 0.8951], ["Sn", 0.0507, 0.6019, 0.3786], ["O", 0.6797, 0.5248, 0.5143], ["O", 0.97, 0.3266, 0.6502], ["O", 0.0749, 0.7675, 0.3955], ["Sn", 0.8171, 0.5445, 0.9004], ["O", 0.3934, 0.842, 0.2596], ["O", 0.4092, 0.4827, 0.4542], ["O", 0.8805, 0.3827, 0.9271], ["O", 0.9101, 0.3918, 0.1882], ["O", 0.1666, 0.1526, 0.7161], ["Sn", 0.7081, 0.6023, 0.3676], ["O", 0.5184, 0.2686, 0.1159], ["Sn", 0.2645, 0.3996, 0.4335], ["Sn", 0.6409, 0.0541, 0.5849], ["O", 0.8156, 0.0023, 0.2449], ["O", 0.0728, 0.969, 0.5022], ["O", 0.105, 0.278, 0.1669], ["Sn", 0.8522, 0.319, 0.7706], ["O", 0.7884, 0.691, 0.8322], ["O", 0.3284, 0.2661, 0.5264], ["Sn", 0.4102, 0.1337, 0.4896], ["O", 0.2065, 0.5479, 0.3776], ["O", 0.2987, 0.1758, 0.0755], ["O", 0.1594, 0.3554, 0.9087], ["O", 0.7857, 0.5752, 0.0703], ["O", 0.242, 0.5775, 0.98], ["Sn", 0.1093, 0.5081, 0.9117], ["Sr", 0.5631, 0.8783, 0.8252], ["Sn", 0.4719, 0.8886, 0.1198], ["Sr", 0.6079, 0.3401, 0.5431], ["O", 0.9994, 0.4389, 0.4251], ["O", 0.2394, 0.7862, 0.5683], ["O", 0.0739, 0.5919, 0.2054], ["O", 0.3165, 0.3605, 0.2659], ["O", 0.7408, 0.9824, 0.4642], ["O", 0.3239, 0.9463, 0.7825], ["O", 0.3244, 0.9959, 0.5272], ["O", 0.5627, 0.0793, 0.8993], ["O", 0.8004, 0.4726, 0.7394], ["Sn", 0.7281, 0.104, 0.8702], ["Sn", 0.5341, 0.1854, 0.2657], ["Sn", 0.4883, 0.4801, 0.3012], ["Sr", 0.0519, 0.1593, 0.5487], ["O", 0.6326, 0.8554, 0.1593], ["O", 0.1663, 0.0495, 0.2233], ["O", 0.6879, 0.262, 0.7916], ["O", 0.1246, 0.0432, 0.9466], ["O", 0.1482, 0.2672, 0.3883], ["O", 0.7608, 0.1545, 0.0325], ["Sn", 0.0768, 0.8193, 0.5769], ["Sn", 0.2365, 0.2078, 0.2433], ["O", 0.8753, 0.6163, 0.3077], ["O", 0.4377, 0.2874, 0.8999], ["Sn", 0.5708, 0.3722, 0.8337], ["Sr", 0.7247, 0.3484, 0.1087], ["Sr", 0.3226, 0.3954, 0.0548], ["Sr", 0.8106, 0.6445, 0.6207], ["O", 0.4737, 0.7767, 0.9943], ["O", 0.5437, 0.6449, 0.3564], ["O", 0.4305, 0.5401, 0.1583], ["O", 0.5346, 0.9101, 0.5934]]}, "run_times": ["r²SCAN and HSE06 on the channel's crystal in our DFT code (8 atoms): 8 s on 16 vCPUs (Intel Xeon).", "melt, quench and vibrations of the glass with PET-MAD, 6 runs (104 atoms): 1,438 to 1,972 s each on 4 vCPUs (AMD EPYC).", "r²SCAN relaxation of the glass in our DFT code, 6 runs (104 atoms): 246 to 661 s each on 16 vCPUs (Intel Xeon).", "levels of the glass in our DFT code, once with HSE06 and twice with dielectric-dependent PBE0, 6 runs (104 atoms): 489 to 994 s each on 16 vCPUs (Intel Xeon).", "melt and quench of the insulator on the channel with PET-MAD, 10 runs (279 atoms): 1,018 to 1,504 s each on 16 vCPUs (AMD EPYC).", "r²SCAN relaxation of the stack in our DFT code, 10 runs (375 atoms): 306 to 969 s each on 16 vCPUs (Intel Xeon)."]}